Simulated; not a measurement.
{"formula": "CdSe", "space_group": "P6_3mc", "property": "quasiparticle band gap", "method": {"name": "G₀W₀ from r²SCAN, without phonons or spin–orbit coupling, but for the values that name the coupling", "program": "dft", "known_error": "In our tests on 44 semiconductors without heavy atoms, none an oxide, G₀W₀ from r²SCAN missed the measured band gap by 0.15 eV on average, and was more often too wide."}, "notes": ["For the gap with spin–orbit coupling, each band edge is moved as the coupling moves it in r²SCAN.", "The DFT code gives the quasiparticle levels, and our own scripts extrapolate them in plane waves and k-points and interpolate them onto a denser mesh of k-points.", "The remaining notes are on the crystal's structure and ground state.", "A crystal with this formula and space group has been made, but this one began from another, predicted structure, and needn't have the same arrangement of atoms."], "structure": {"cell": {"a": 4.316, "c": 14.081}, "sites": [["Cd", "2a", 0, 0, 0], ["Cd", "2b", "1/3", "2/3", 0.2501], ["Se", "2a", 0, 0, 0.1877], ["Se", "2b", "1/3", "2/3", 0.4379]], "relaxed_in": "r²SCAN+rVV10", "starting_structure": "a calculated one from the Open Quantum Materials Database"}, "values": {"band_gap_eV": 1.76, "gap_type": "direct", "valence_top_at": "Γ", "conduction_bottom_at": "Γ", "least_direct_gap_eV": 1.76, "numerical_error_eV": 0.07, "quasiparticle_weight_at_valence_top": 0.77, "quasiparticle_weight_at_conduction_bottom": 0.8, "gap_between_the_same_states_in_r²SCAN_eV": 1.11, "gap_between_the_same_states_with_bare_exchange_eV": 6.7, "band_gap_with_spin_orbit_eV": 1.64, "least_direct_gap_with_spin_orbit_eV": 1.64}, "measured": ["Measured on CdSe (hexagonal, P63mc): band gap 1.74 eV.", "Measured on CdSe (hexagonal, P63mc): band gap 1.7 eV.", "Measured on CdSe (wurtzite, P63mc): band gap 1.73 eV (at Γ).", "Measured on CdSe (phase not stated): band gap 1.74 eV (direct, approximate)."], "ground_state": {"method": "r²SCAN+rVV10", "program": "dft", "energy_above_hull_meV_per_atom": 0, "band_gap_eV": 1.05, "magnetic_order": "none"}, "notes_on_the_results": {"notes": ["G₀W₀ starts from r²SCAN without rVV10, whose gap on this structure is 1.11 eV.", "On 72 k-points, with the screening and the empty bands cut off at 100 eV, G₀W₀'s gap is an unconverged 1.60 eV. Extrapolating the mesh, from 32 and 72 points, changes that by +0.06 eV. Extrapolating the basis, by runs with harder PAW files and cutoffs of up to 260 eV on a coarser mesh, and by a remainder that is fitted to higher cutoffs in small cells, changes it by +0.10 eV. The numerical error is about ±0.07 eV, mostly from the basis."]}, "run_times": {"this_property": ["G₀W₀@r²SCAN quasiparticle energies with their ground state, 4 runs (8 atoms): from 9 s (4 k-points, 588 bands, 100 eV screening cutoff) to 57 s (32 k-points, 588 bands, 100 eV screening cutoff) on 4 vCPUs (AMD EPYC), summing to 2.0 min.", "G₀W₀@r²SCAN quasiparticle energies with their ground state, 2 runs (8 atoms): 27 s (4 k-points, 2,235 bands, 260 eV screening cutoff) and 46 s (72 k-points, 588 bands, 100 eV screening cutoff) on 16 vCPUs (AMD EPYC).", "r²SCAN+rVV10 single point with band energies (8 atoms, 54 k-points, bands at 14 k-points): 13 s on 4 vCPUs (AMD EPYC).", "r²SCAN single point, 2 runs (8 atoms): 8 s (54 k-points) and 14 s (243 k-points) on 4 vCPUs (AMD EPYC).", "r²SCAN single point with band energies, 2 runs (8 atoms, 54 k-points): 9 s (bands at 3 k-points) and 13 s (bands at 46 k-points) on 4 vCPUs (AMD EPYC).", "r²SCAN+SOC single point with band energies (8 atoms, 54 k-points, with a search for the band edges over many further k-points): 10 s on 16 vCPUs (AMD EPYC).", "Together these used 34 vCPU-minutes."]}}